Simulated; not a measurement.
{"formula": "Mg3ZrRh2", "space_group": "Amm2", "property": "electric field gradients and quadrupole couplings", "method": {"name": "r²SCAN", "program": "dft", "known_error": "In our tests on 74 crystals, 83 quadrupole couplings of various elements lay typically 10% from the measured ones, and within 25% four times in five, though small ones can be far off."}, "notes": ["The gradients are for atoms at rest. Vzz is the tensor's principal value of largest size. A coupling is the size of eQVzz/h, for the isotope's tabulated quadrupole moment Q (Stone, IAEA, INDC(NDS)-0833, 2021). A site's number counts its element's sites in the structure's order."], "caution": "Some of these results are doubtful; see the notes after them.", "structure": {"cell": {"a": 4.434, "b": 4.473, "c": 10.87}, "sites": [["Mg", "2a", 0, 0, 0], ["Mg", "2a", 0, 0, 0.2835], ["Mg", "2b", 0.5, 0, 0.4906], ["Zr", "2b", 0.5, 0, 0.776], ["Rh", "2a", 0, 0, 0.64], ["Rh", "2b", 0.5, 0, 0.1398]], "relaxed_in": "r²SCAN", "starting_structure": "a calculated one from the Open Quantum Materials Database"}, "values": {"sites": {"Mg1": {"Vzz_1e21_V_per_m2": -0.44, "asymmetry": 0.35, "Vzz_axis": "along a", "isotope": "25Mg", "quadrupole_coupling_size_MHz": 2.1, "highest_NQR_line_MHz": 0.615}, "Mg2": {"Vzz_1e21_V_per_m2": 0.7, "asymmetry": 0.67, "Vzz_axis": "along c", "isotope": "25Mg", "quadrupole_coupling_size_MHz": 3.36, "highest_NQR_line_MHz": 0.939}, "Mg3": {"Vzz_1e21_V_per_m2": -0.3, "asymmetry": 0.72, "Vzz_axis": "along b", "isotope": "25Mg", "quadrupole_coupling_size_MHz": 1.44, "highest_NQR_line_MHz": 0.401}, "Zr": {"Vzz_1e21_V_per_m2": 2.8, "asymmetry": 0.75, "isotope": "91Zr", "quadrupole_coupling_size_MHz": 11.9, "highest_NQR_line_MHz": 3.28}, "Rh1": {"Vzz_1e21_V_per_m2": -3.8, "asymmetry": 0.29}, "Rh2": {"Vzz_1e21_V_per_m2": 4.19, "asymmetry": 0.04}}}, "ground_state": {"method": "r²SCAN", "program": "dft", "energy_above_hull_meV_per_atom": 100, "magnetic_order": "none"}, "notes_on_the_results": {"notes": ["At Zr, Rh1 and Rh2, a coarser mesh of k-points may change the gradient by up to a quarter, or by 0.04 × 10²¹ V/m² where it is small."]}, "run_times": {"this_property": ["r²SCAN single point with electric field gradients (6 atoms, 3,960 k-points): 23 s on 16 vCPUs (AMD EPYC).", "r²SCAN single point with electric field gradients (6 atoms, 1,600 k-points): 46 s on 4 vCPUs (Intel Xeon).", "Together these used 9.2 vCPU-minutes."]}}